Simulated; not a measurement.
{"formula": "Eu2TiO5", "space_group": "Pnma", "property": "phonon spectrum", "method": {"name": "harmonic phonons by finite displacements in r²SCAN", "program": "The DFT code for the forces and phonopy 4.13 for the interpolation, with our own scripts for the force constants and sums", "known_error": "In our tests of r²SCAN on magnetic insulators, mostly with a U, the highest optical frequency at Γ, without any longitudinal shift, was typically 1% from the measured one and at worst 35% (17 crystals), and the entropy, which lacks the spins' part, up to 22% too low (4)."}, "notes": ["The force constants are from frozen waves at 8 distinct wavevectors, on a superlattice that is at least 7 Å across.", "The LO–TO splitting is from Born charges and ε∞ found by perturbation theory with PBEsol+U, on the crystal as relaxed in PBEsol+U, with a U of 8.8 eV on Eu, so the longitudinal modes and the highest frequency are less sure than the rest.", "The optical frequencies at Γ are without the shift of the longitudinal modes.", "On a superlattice under 10 Å across the displacements may be off by 5% or more, since it has few of the long waves on which they rest.", "The sums over the modes are given whether or not the crystal survives to each temperature, and leave out anharmonicity, thermal expansion and the spins' part.", "An instability between the calculated wavevectors could be missed, as could a weak one to a uniform strain.", "The Debye temperature is that of a Debye spectrum with the same mean frequency, and can lie far from the usual one, which rests on the sound waves.", "The dispersion's lines are in the reciprocal axes of the conventional cell, and run from Γ up to the wave that doubles the primitive cell. A point with * is interpolated, which is least sure for the lowest branches, and can make a real mode imaginary. At ζ = 0 the longitudinal modes have their shift for that direction. On a superlattice under 10 Å across, a low mode with * can be off by half or more, as one was in our test of HfVGe. Only the lowest and the highest modes are listed, and … stands for the rest.", "Wavevectors q are in the reciprocal axes of the conventional cell.", "The remaining notes are on the crystal's structure and ground state.", "r²SCAN puts Eu's filled 4f levels too high, which narrows the gap of a compound of divalent Eu or closes it, and its volume can be 5% too small. It also binds trivalent Eu too weakly, by about 0.6 eV for each Eu atom beyond its usual error, in our test against measurement.", "Beside the open 4f shell of trivalent Ce, Eu or Yb, the gap in r²SCAN usually opens at the 4f levels, and was 4 to 8 times too narrow in our tests on five oxides.", "r²SCAN can choose the wrong magnetic order, or give one to a crystal that really has none."], "caution": "The crystal's structure or ground state is in some doubt; see the notes after the results.", "values": {"has_imaginary_modes": false, "highest_frequency_cm-1": 851, "optical_frequencies_at_gamma_cm-1": [65, 69, 72, 85, 86, 87, 89, 96, 103, 105, 110, 110, 111, 111, 112, 126, 126, 144, 146, 152, 152, 153, 160, 162, 165, 180, 184, 186, 197, 208, 215, 217, 218, 232, 244, 246, 252, 253, 271, 272, 273, 283, 290, 295, 300, 300, 303, 305, 320, 321, 324, 326, 329, 331, 332, 340, 348, 348, 358, 365, 371, 376, 406, 407, 421, 433, 437, 438, 439, 439, 441, 445, 463, 463, 468, 477, 498, 544, 545, 559, 559, 567, 567, 607, 634, 641, 665, 667, 674, 773, 791, 804, 817], "highest_longitudinal_frequency_at_gamma_cm-1": 851, "frequencies_at_zone_boundary_cm-1": {"q = (0, 0, 1/2)": [40, 40, 51, 51, 65, 65, 83, 83, 95, 95, 98, 98, 107, 107, 112, 112, 112, 112, 124, 124, 147, 147, 149, 149, 158, 158, 164, 164, 178, 178, 197, 197, 212, 212, 217, 217, 238, 238, 256, 256, 259, 259, 272, 272, 288, 288, 299, 299, 310, 310, 312, 312, 325, 325, 326, 326, 331, 331, 347, 347, 354, 354, 368, 368, 399, 399, 424, 424, 424, 424, 425, 425, 440, 440, 466, 466, 476, 476, 488, 488, 563, 563, 564, 564, 580, 580, 636, 636, 661, 661, 674, 674, 778, 778, 820, 820], "q = (1/2, 0, 0)": [43, 43, 50, 50, 68, 68, 81, 81, 86, 86, 93, 93, 99, 99, 113, 113, 120, 120, 132, 132, 147, 147, 155, 155, 156, 156, 158, 158, 176, 176, 192, 192, 213, 213, 222, 222, 247, 247, 250, 250, 263, 263, 271, 271, 296, 296, 297, 297, 303, 303, 312, 312, 323, 323, 328, 328, 331, 331, 340, 340, 358, 358, 371, 371, 407, 407, 410, 410, 439, 439, 439, 439, 443, 443, 462, 462, 464, 464, 484, 484, 544, 544, 559, 559, 567, 567, 635, 635, 649, 649, 673, 673, 789, 789, 833, 833], "q = (1/2, 0, 1/2)": [48, 48, 62, 62, 63, 63, 77, 77, 90, 90, 107, 107, 107, 107, 107, 107, 118, 118, 122, 122, 146, 146, 154, 154, 155, 155, 158, 158, 175, 175, 192, 192, 215, 215, 217, 217, 247, 247, 250, 250, 271, 271, 272, 272, 286, 286, 300, 300, 309, 309, 310, 310, 313, 313, 327, 327, 330, 330, 340, 340, 359, 359, 382, 382, 404, 404, 419, 419, 424, 424, 425, 425, 447, 447, 462, 462, 473, 473, 487, 487, 563, 563, 564, 564, 583, 583, 612, 612, 655, 655, 671, 671, 787, 787, 830, 830], "q = (0, 1/2, 0)": [94, 94, 95, 95, 100, 100, 114, 114, 118, 118, 118, 118, 120, 120, 127, 127, 147, 147, 159, 159, 164, 164, 170, 170, 191, 191, 191, 191, 223, 223, 225, 225, 233, 233, 254, 254, 255, 255, 261, 261, 280, 280, 290, 290, 297, 297, 302, 302, 316, 316, 329, 329, 337, 337, 341, 341, 354, 354, 355, 355, 378, 378, 379, 379, 395, 395, 398, 398, 412, 412, 419, 419, 463, 463, 471, 471, 503, 503, 506, 506, 521, 521, 533, 533, 590, 590, 593, 593, 694, 694, 708, 708, 780, 780, 783, 783], "q = (0, 1/2, 1/2)": [94, 94, 99, 99, 103, 103, 112, 112, 115, 115, 117, 117, 126, 126, 130, 130, 147, 147, 152, 152, 166, 166, 174, 174, 186, 186, 191, 191, 224, 224, 227, 227, 233, 233, 253, 253, 256, 256, 262, 262, 284, 284, 288, 288, 295, 295, 297, 297, 311, 311, 318, 318, 345, 345, 345, 345, 354, 354, 372, 372, 373, 373, 380, 380, 396, 396, 400, 400, 417, 417, 418, 418, 470, 470, 470, 470, 478, 478, 479, 479, 546, 546, 548, 548, 586, 586, 590, 590, 694, 694, 708, 708, 780, 780, 783, 783], "q = (1/2, 1/2, 0)": [96, 96, 96, 96, 107, 107, 107, 107, 118, 118, 118, 118, 125, 125, 125, 125, 146, 146, 146, 146, 177, 177, 177, 177, 185, 185, 185, 185, 221, 221, 221, 221, 248, 248, 248, 248, 257, 257, 257, 257, 287, 287, 287, 287, 306, 306, 306, 306, 317, 317, 317, 317, 338, 338, 338, 338, 355, 355, 355, 355, 375, 375, 375, 375, 397, 397, 397, 397, 417, 417, 417, 417, 468, 468, 468, 468, 505, 505, 505, 505, 527, 527, 527, 527, 592, 592, 592, 592, 701, 701, 701, 701, 782, 782, 782, 782], "q = (1/2, 1/2, 1/2)": [96, 96, 96, 96, 108, 108, 108, 108, 117, 117, 117, 117, 125, 125, 125, 125, 149, 149, 149, 149, 174, 174, 174, 174, 184, 184, 184, 184, 221, 221, 221, 221, 248, 248, 248, 248, 260, 260, 260, 260, 286, 286, 286, 286, 295, 295, 295, 295, 321, 321, 321, 321, 337, 337, 337, 337, 361, 361, 361, 361, 376, 376, 376, 376, 401, 401, 401, 401, 417, 417, 417, 417, 472, 472, 472, 472, 477, 477, 477, 477, 547, 547, 547, 547, 588, 588, 588, 588, 701, 701, 701, 701, 782, 782, 782, 782]}, "dispersion_cm-1": {"(ζ, 0, 0)": {"ζ = 0": [0, 0, 0, 65, 69, 72, 85, 86, 87, 89, 96, 103, 105, 110, 110, 111, 111, "…", 677, 773, 804, 817, 851], "ζ = 1/4*": [22, 25, 43, 62, 64, 71, 72, 87, 88, 88, 91, 102, 104, 104, 106, "…", 675, 778, 799, 822, 845], "ζ = 1/2": [43, 43, 50, 50, 68, 68, 81, 81, 86, 86, 93, 93, 99, 99, 113, 113, 120, 120, 132, 132, 147, 147, 155, 155, 156, 156, 158, 158, 176, 176, "…", 635, 635, 649, 649, 673, 673, 789, 789, 833, 833]}, "(0, ζ, 0)": {"ζ = 0": [0, 0, 0, 65, 69, 72, 85, 86, 87, 89, 96, 103, 105, 110, 110, 111, 112, "…", 674, 773, 791, 804, 817], "ζ = 1/4*": [69, 71, 76, 84, 87, 92, 96, 97, 101, 106, 108, 110, 120, 120, 121, 129, "…", 699, 776, 779, 785, 790], "ζ = 1/2": [94, 94, 95, 95, 100, 100, 114, 114, 118, 118, 118, 118, 120, 120, 127, 127, 147, 147, 159, 159, 164, 164, 170, 170, 191, 191, 191, 191, 223, 223, "…", 593, 593, 694, 694, 708, 708, 780, 780, 783, 783]}, "(0, 0, ζ)": {"ζ = 0": [0, 0, 0, 65, 69, 72, 85, 86, 87, 90, 96, 103, 105, 110, 111, 111, 111, "…", 698, 773, 791, 804, 826], "ζ = 1/4*": [21, 27, 39, 59, 66, 71, 76, 89, 91, 93, 95, 104, 107, 110, 110, "…", 686, 774, 785, 811, 825], "ζ = 1/2": [40, 40, 51, 51, 65, 65, 83, 83, 95, 95, 98, 98, 107, 107, 112, 112, 112, 112, 124, 124, 147, 147, 149, 149, 158, 158, 164, 164, 178, 178, "…", 636, 636, 661, 661, 674, 674, 778, 778, 820, 820]}}, "density_of_states": {"bin_width_cm-1": 50, "percent_of_modes": [1, 8, 13, 9, 8, 10, 11, 9, 6, 7, 4, 4, 2, 3, 1, 3, 1]}, "mean_frequency_cm-1": 329, "mean_frequency_by_element_cm-1": {"Eu": 136, "Ti": 354, "O": 401}, "debye_temperature_of_the_mean_frequency_K": 631, "widest_gap_cm-1": 64, "branch_groups": [{"branches": 92, "range_cm-1": [0, 709], "kinetic_energy_percent": {"O": 62, "Eu": 26, "Ti": 12}}, {"branches": 4, "range_cm-1": [773, 851], "kinetic_energy_percent": {"O": 85, "Ti": 15}}], "zero_point_energy_meV_per_atom": 61.2, "vibrational_free_energy_meV_per_atom": {"50 K": 61, "100 K": 59, "200 K": 49, "298 K": 31, "600 K": -61, "1000 K": -239}, "vibrational_entropy_J_per_K_mol_atoms": {"50 K": 1.4, "100 K": 5.3, "200 K": 13.9, "298 K": 21.1, "600 K": 36.4, "1000 K": 48.6}, "isochoric_heat_capacity_J_per_K_mol_atoms": {"50 K": 3.2, "100 K": 8.6, "200 K": 16.1, "298 K": 19.8, "600 K": 23.4, "1000 K": 24.3}, "isochoric_specific_heat_at_298_K_J_per_g_K": 0.366, "mean_on_site_force_constant_N_per_m": {"Eu": 204, "Ti": 453, "O": 178}, "rms_displacement_along_one_axis_at_298_K_Å": {"Eu": 0.067, "Ti": 0.064, "O": 0.085}, "rms_displacement_along_one_axis_at_0_K_Å": {"Eu": 0.031, "Ti": 0.037, "O": 0.057}, "rms_displacement_by_axis_at_298_K_Å": {"Eu": {"a": 0.068, "b": 0.061, "c": 0.07}, "Ti": {"a": 0.062, "b": 0.064, "c": 0.064}, "O": {"a": 0.086, "b": 0.076, "c": 0.092}}}, "structure": {"cell": {"a": 10.603, "b": 3.778, "c": 11.25}, "sites": [["Eu", "4c", 0.1066, 0.25, 0.2197], ["Eu", "4c", 0.1355, 0.25, 0.5604], ["Ti", "4c", 0.1833, 0.25, 0.8777], ["O", "4c", 0.021, 0.25, 0.8394], ["O", "4c", 0.2267, 0.25, 0.0414], ["O", "4c", 0.2681, 0.25, 0.7295], ["O", "4c", 0.2639, 0.25, 0.3813], ["O", "4c", 0.4932, 0.25, 0.1033]], "relaxed_in": "r²SCAN", "starting_structure": "a measured one from the Crystallography Open Database"}, "ground_state": {"method": "r²SCAN", "program": "dft", "energy_above_hull_meV_per_atom": 0, "magnetic_order": "ferromagnetic"}, "notes_on_the_results": {"notes": ["The zone's boundary is listed only where a wave doubles the cell. The softest mode there has 70% of its kinetic energy on Eu, 19% on O and 11% on Ti, and moves the atoms mostly along a. O moves furthest.", "The forces are those of its calculated ferromagnetic order at 0 K.", "The remaining notes are on the crystal's structure and ground state.", "Its Eu has a moment of about 6 μB, which marks it as trivalent, or nearly so. The real trivalent ion has no moment in its ground state, since its orbital moment, which is left out here, cancels its spin. r²SCAN also puts its one empty majority-spin 4f level at or just above the Fermi level, which closes any real gap or makes it far too narrow."]}, "run_times": {"this_property": ["r²SCAN single point, 129 runs (spin-polarised): from 47 s (32 atoms, 128 k-points) to 9.5 min (64 atoms, 64 k-points) on 16 vCPUs, summing to 8.0 h.", "PBEsol+U single point, 2 runs (32 atoms, 24 k-points, spin-polarised): 43 to 48 s each on 4 vCPUs (Intel Xeon).", "PBEsol+U single point (32 atoms, 90 k-points, spin-polarised): 46 s on 16 vCPUs (Intel Xeon).", "PBEsol+U search for the lowest filling of the orbitals (32 atoms, 6 k-points, spin-polarised, light settings): 12 min on 4 vCPUs (Intel Xeon).", "PBEsol+U relaxation (32 atoms, 24 k-points, spin-polarised, 6 steps): 29 s on 16 vCPUs (AMD EPYC).", "PBEsol+U single point with band energies, 3 runs (32 atoms, 90 k-points, spin-polarised): from 24 s (bands at 11 k-points) to 39 s (bands at 10 k-points) on 16 vCPUs, summing to 99 s.", "PBEsol+U DFPT permittivity and Born charges with their ground state (32 atoms, 40 k-points, 160-point k-mesh for the field's response in a reduced basis, spin-polarised): 11 min on 16 vCPUs (AMD EPYC).", "phonopy, phonon spectrum and thermal properties from given force constants (32 atoms): 13 s on 4 vCPUs (Intel Xeon).", "phonopy, phonon density of states from given force constants (32 atoms): 2 s on 4 vCPUs (Intel Xeon).", "phonopy, phonon dispersion from given force constants (32 atoms): 2 s on 4 vCPUs (Intel Xeon).", "Together these used 133 vCPU-hours."]}}